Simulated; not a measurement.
{"formula": "Cs2Zn3S4", "space_group": "Ibam", "property": "effective masses", "method": {"name": "r²SCAN+rVV10 without spin–orbit coupling or phonons, as the bare bands' conductivity masses, averaged over each edge's carriers at 300 K", "program": "The DFT code and BoltzTraP2 26.3.1", "known_error": "In our tests against HSE06 with spin–orbit coupling, r²SCAN's mean masses were 8% off for the electrons of 12 semiconductors and 13% off for the holes of nine, which were mostly too light."}, "notes": ["A carrier's mass is the harmonic mean over directions.", "The distance to the next band is the least at one k-point, among the states within 0.1 eV of the edge.", "The remaining notes are on the crystal's structure and ground state.", "The gap in r²SCAN+rVV10 is typically 20 to 30% too narrow, by our tests."], "structure": {"cell": {"a": 5.785, "b": 11.265, "c": 13.848}, "sites": [["Cs", "8j", 0.2337, 0.3796, 0], ["Zn", "4a", 0, 0, 0.25], ["Zn", "8g", 0, 0.2743, 0.25], ["S", "16k", 0.2213, 0.1329, 0.1561]], "relaxed_in": "r²SCAN+rVV10", "starting_structure": "a calculated one from the Materials Project"}, "values": {"electron_mass_mₑ": 0.37, "electron_masses_by_direction_mₑ": {"along a": 0.37, "along b": 0.37, "along c": 0.38}, "electron_density_of_states_mass_mₑ": 0.49, "effective_density_of_conduction_states_at_300_K_per_cm3": 8.5e+18, "conduction_bottom_at": "Γ", "distance_to_the_next_conduction_band_eV": 0.18, "hole_mass_mₑ": 2.0, "hole_masses_by_direction_mₑ": {"along b": 1.8, "along a": 1.8, "along c": 2.5}, "hole_density_of_states_mass_mₑ": 2.6, "effective_density_of_valence_states_at_300_K_per_cm3": 1.1e+20, "valence_top_at": "Γ", "distance_to_the_next_valence_band_eV": 0.0}, "ground_state": {"method": "r²SCAN+rVV10", "program": "dft", "energy_above_hull_meV_per_atom": 0, "magnetic_order": "none"}, "run_times": {"this_property": ["r²SCAN+rVV10 single point with band energies, 6 runs (18 atoms, 24 k-points): from 9 s (bands at 30 k-points) to 36 s (bands at 320 k-points) on 16 vCPUs (AMD EPYC), summing to 2.2 min.", "BoltzTraP2, band interpolation and Boltzmann transport (18 atoms, 8 bands, 466 irreducible k-points): 15 s on 4 vCPUs (AMD EPYC).", "Together these used 36 vCPU-minutes."]}}